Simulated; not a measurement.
{"formula": "KTlMgF4", "space_group": "I4mm", "property": "refractive index and optical absorption", "method": {"name": "r²SCAN by independent particles, moved to HSE06's gap, without excitons, local fields, phonons or spin–orbit coupling", "program": "dft", "known_error": "In our tests on 54 crystals with direct gaps over 1.2 eV, it missed the refractive index measured below the gap by 3% on average, while Abbe numbers were about a quarter too high, and absorption near the edge was often only half the measured."}, "notes": ["If p, d or f levels of Tl form a band edge, spin–orbit coupling mixes them, which can shrink the spread between polarisations.", "The onsets share the error of HSE06's gap. In our tests on ten halides of Tl or Pb, HSE06 without spin–orbit coupling missed the measured gap by 0.3 eV on average, either way.", "In our tests on five halides of Tl or Pb, HSE06's gap with the coupling was 0.4 to 1.0 eV narrower than the measured one.", "Coordinates of k are in the reciprocal axes of the conventional cell.", "The remaining notes are on the crystal's structure and ground state.", "Without spin–orbit coupling, the gap in r²SCAN of a halide of Tl or Pb is typically about 10% too narrow.", "With spin–orbit coupling a gap in r²SCAN is usually too narrow, so it needn't be nearer the real one than the gap without."], "caution": "Some of these results are doubtful; see the notes after them.", "values": {"refractive_index_at_long_wavelengths": 1.64, "electronic_permittivity": 2.7, "refractive_index_at_589_nm": 1.67, "refractive_index_at_589_nm_by_polarisation": {"across c": 1.68, "along c": 1.64}, "birefringence_at_long_wavelengths": 0.029, "birefringence_at_589_nm": 0.036, "abbe_number": 34, "onset_of_direct_absorption_at_1_per_μm_eV": 5.13, "onset_above_band_gap_eV": 0.0, "onset_of_direct_absorption_at_10_per_μm_eV": 5.14, "direct_absorption_at_589_nm_per_μm": 0, "efficiency_of_an_ideal_solar_cell_0.5_μm_thick_by_direct_absorption_percent": 0.0}, "structure": {"cell": {"a": 3.995, "c": 13.627}, "sites": [["K", "2a", 0, 0, 0], ["Tl", "2a", 0, 0, 0.299], ["Mg", "2a", 0, 0, 0.6462], ["F", "2a", 0, 0, 0.5011], ["F", "2a", 0, 0, 0.7934], ["F", "4b", 0, 0.5, 0.1448]], "relaxed_in": "r²SCAN", "starting_structure": "a calculated one from the Alexandria database"}, "ground_state": {"method": "r²SCAN", "program": "dft", "energy_above_hull_meV_per_atom": 33, "magnetic_order": "none"}, "notes_on_the_results": {"notes": ["Every transition is moved up by 0.68 eV, which makes the least direct gap 5.13 eV, as in HSE06. That is also its band gap.", "The transition across r²SCAN's least direct gap, at the zone-boundary point k = (0.5, 0, 0.5), is allowed: its Kane energy 2|p|²/m is 3.62 eV, as a mean over polarisations (5.4 across c and 0.02 along c).", "Some polarisation reaches 1 per μm at 5.13 eV, and at 6.47 eV all of them do, a spread of 1.34 eV. By axis, it is first reached at 5.13 eV across c and 6.47 eV along c.", "Up to 12 eV, the mean ε₂, smoothed by 0.1 eV, has peaks of 3.2 at 6.9 eV, 3.4 at 7.5 eV and 2.6 at 8.4 eV.", "Spin–orbit coupling, which is left out, narrows the least direct gap by 0.25 eV, and may move the onsets by as much."]}, "run_times": {"this_property": ["HSE06 single point with band energies (7 atoms, 75 k-points, bands at 2 k-points): 12 s on 16 vCPUs (Intel Xeon).", "r²SCAN single point with independent-particle optics (7 atoms, 147 k-points, 54 bands, k·p interpolation between the k-points): 40 s on 4 vCPUs (Intel Xeon).", "r²SCAN single point with independent-particle optics (7 atoms, 147 k-points, 1 k-point for the optics, 14 empty bands): 19 s on 4 vCPUs (Intel Xeon).", "Together these used 7.1 vCPU-minutes."]}}